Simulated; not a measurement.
{"formula": "C14H16CuN6S2", "space_group": "Cmc2_1", "property": "refractive index and optical absorption", "method": {"name": "r²SCAN+rVV10 by independent particles, moved to HSE06's gap, without excitons, local fields, phonons or spin–orbit coupling", "program": "dft", "known_error": "We have no test on magnets, and in our tests on 54 other crystals with direct gaps over 1.2 eV, it missed the refractive index measured below the gap by 3% on average."}, "notes": ["The onsets share the error of HSE06's gap. In our tests on 44 magnetic insulators of 3d metals, HSE06 missed the measured gap, mostly an edge of absorption, by 0.7 eV on average, and was usually too wide.", "Coordinates of k are in the reciprocal axes of the conventional cell.", "The remaining notes are on the crystal's structure and ground state.", "Without a U, the gap in r²SCAN+rVV10 of a compound with moments on an open d shell can be several times too narrow.", "r²SCAN+rVV10 can choose the wrong magnetic order, or give one to a crystal that really has none."], "caution": "Some of these results are doubtful; see the notes after them.", "values": {"refractive_index_at_long_wavelengths": 1.77, "electronic_permittivity": 3.15, "refractive_index_at_589_nm": 1.82, "refractive_index_at_589_nm_by_polarisation": {"along a": 1.88, "along b": 1.82, "along c": 1.75}, "birefringence_at_long_wavelengths": 0.114, "birefringence_at_589_nm": 0.131, "abbe_number": 22, "onset_of_direct_absorption_at_1_per_μm_eV": 3.27, "onset_above_band_gap_eV": 0.11, "onset_of_direct_absorption_at_10_per_μm_eV": 3.5, "direct_absorption_at_589_nm_per_μm": 0, "efficiency_of_an_ideal_solar_cell_0.5_μm_thick_by_direct_absorption_percent": 2.3}, "structure": {"cell": {"a": 17.821, "b": 14.154, "c": 6.515}, "sites": [["Cu", "4a", 0, 0.1286, 0.0018], ["C", "4a", 0, 0.0816, 0.4944], ["C", "4a", 0, 0.3297, 0.8147], ["C", "8b", 0.12, 0.3597, 0.2045], ["C", "8b", 0.1449, 0.1603, 0.8036], ["C", "8b", 0.157, 0.0864, 0.1169], ["C", "8b", 0.2211, 0.1578, 0.7696], ["C", "8b", 0.2337, 0.083, 0.0989], ["C", "8b", 0.2314, 0.3826, 0.419], ["N", "4a", 0, -0.006, 0.0701], ["N", "4a", 0, 0.258, 0.9049], ["N", "8b", 0.1121, 0.1244, 0.9722], ["N", "8b", 0.1571, 0.3905, 0.3899], ["H", "8b", 0.0605, 0.3737, 0.2212], ["H", "8b", 0.1078, 0.1917, 0.6909], ["H", "8b", 0.1275, 0.2842, 0.1771], ["H", "8b", 0.1238, 0.413, 0.5064], ["H", "8b", 0.1289, 0.0577, 0.2508], ["H", "8b", 0.1404, 0.3988, 0.0702], ["H", "8b", 0.2329, 0.4482, 0.7204], ["H", "8b", 0.2432, 0.1868, 0.6283], ["S", "4a", 0, 0.186, 0.3944], ["S", "4a", 0, 0.4294, 0.6918]], "relaxed_in": "r²SCAN+rVV10", "starting_structure": "a measured one from the Crystallography Open Database"}, "ground_state": {"method": "r²SCAN+rVV10", "program": "dft", "energy_above_hull_meV_per_atom": 197, "magnetic_order": "ferromagnetic", "kind_of_order_is_decided_in_this_method": false}, "notes_on_the_results": {"notes": ["Every transition is moved up by 1.75 eV, which makes the least direct gap 3.16 eV, as in HSE06. That is also its band gap.", "The transition across r²SCAN+rVV10's least direct gap, at the zone-boundary point k = (1, 0, 0), is forbidden or nearly so: its Kane energy 2|p|²/m is under 0.01 eV. The first transition at that point whose mean Kane energy is 1 eV or more lies 2.32 eV higher.", "Some polarisation reaches 1 per μm at 3.25 eV, and at 3.75 eV all of them do, a spread of 0.50 eV. By axis, it is first reached at 3.75 eV along a, 3.25 eV along b and 3.51 eV along c.", "Up to 10 eV, the mean ε₂, smoothed by 0.1 eV, has peaks of 0.74 at 3.5 eV, 5.6 at 6.0 eV, 6.5 at 7.4 eV and 1.6 at 9.0 eV.", "Sunlight (AM1.5G) offers 1.2 mA/cm² above the band gap of 3.16 eV, of which a film 500 nm thick on a mirror, with no reflection at its front, absorbs 0.9. With only the radiative loss of a perfect absorber with that gap, a film's efficiency would be 2.3%. That is as uncertain as the absorption near the edge.", "The shift exceeds the gap that it corrects, so the strength of the absorption near the edge is uncertain. Where that absorption is strong, the index is uncertain too, even at long wavelengths. In a magnet one shift for all transitions is crude, and those within an ion's own shell, which colour many such crystals, are missing. Local fields would lower the index and the absorption most for light polarised perpendicular to its chains.", "The remaining notes are on the crystal's structure and ground state.", "The magnetic order is undecided, since the lowest states are too close to rank with confidence."]}, "run_times": {"this_property": ["HSE06 single point with band energies (78 atoms, 12 k-points, bands at 3 k-points, spin-polarised): 1.7 min on 32 vCPUs (AMD EPYC).", "r²SCAN+rVV10 single point with independent-particle optics (78 atoms, 64 k-points, 328 bands, k·p interpolation between the k-points, spin-polarised): 3.5 min on 16 vCPUs (AMD EPYC).", "r²SCAN+rVV10 single point with independent-particle optics (78 atoms, 64 k-points, 1 k-point for the optics, 94 empty bands, spin-polarised): 2.9 min on 16 vCPUs (AMD EPYC).", "Together these used 2.6 vCPU-hours."]}}